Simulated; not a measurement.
{"formula": "NbO2", "space_group": "I4_1/a", "property": "a dopant's or impurity's charge states, levels and formation energy", "of": {"defect": "H on O's site", "site": ["O", "16f", 0.1251, 0.0129, 0.2573]}, "series": ["Guests on O's site in NbO2 (I4_1/a)", "H on O's site in different crystals"], "results": {"r²SCAN": {"method": {"name": "r²SCAN supercell at one k-point, searched from several starting structures in PBEsol, corrected for its size, and set against HSE06's band edges, with the energies of the states that are stable or nearly so from a larger supercell of 192 atoms at four k-points", "program": "VASP 6.6.1 for the supercells and the alignment of the band edges, and our DFT code for the host's permittivities, gap in HSE06 and competing phases, with our own scripts for the search, the relaxations and the size correction", "known_error": "As it's run here, 16 levels of single donors were 0.12 eV from measured ones on average, or 39% of their mean depth. It gave no value for 4 more, which may be the harder ones. The tests of the method as it's run here weren't blind: the calculation, and our rules for which values count, were refined after results on those cases had been seen, though nothing was fitted to them. With earlier builds and no larger supercell, a blind test missed our pass mark on 20 donors, whose depths were 0.15 eV from measured ones on average (75% of the mean depth). Formation energies were checked only for 8 interstitial 3d metals in Si, and were 0.43 eV (16%) from measured ones on average, and mostly too low.", "formation_energies": "They are VASP's, all raised by 0.23 eV, which is our DFT code's difference from it on single points at a charge of +1, each with its own elements. That is because VASP's PAW files here are lighter."}, "values": {"host_band_gap_in_HSE06_eV": 1.5, "stable_charges": [1, 0], "further_charges_may_be_stable": true, "transition_levels": [{"charges": "+1/0", "above_valence_band_eV": null, "below_conduction_band_eV": null}], "formation_energy_with_fermi_level_at_valence_band_top_eV": {"+1": 0.56, "0": null}, "formation_energy_with_fermi_level_in_mid_gap_eV": 1.31, "growth_for_these_energies": {"favours_the_defect": "most", "chemical_potentials_from_elements_at_0_K_eV": {"H": -0.71, "O": -3.82}, "in_equilibrium_with": ["H₂ gas at 1000 K and 1 bar", "solid Nb₂O₃ (structure by analogy)"]}}, "bader_charges": {"method": "Bader's partition of r²SCAN's density in our DFT code, on VASP's structures and spins, in units of e. They are usually much smaller than formal charges.", "by_the_cell's_charge": {"+1": {"guest": -0.58, "atom_that_it_replaces": -1.23, "nearest_neighbours": [{"element": "Nb", "count": 3, "mean_charge": 2.25, "in_the_perfect_crystal": 2.48}]}}}, "second_code": {"method": "Our DFT code repeated the stable states in r²SCAN as single points on VASP's structures and spins, with its own PAW files and its own energies of the elements. It then searched each for a lower electronic state, with the spin free and the atoms held. The structures, the band edges, any change in a larger supercell and any hydrogen-like estimate are taken from the first calculation, so those aren't checked.", "formation_energy_from_the_elements_in_mid_gap": {"VASP_eV": 4.19, "dft_eV": 4.42, "difference_as_percent": 5.4}, "search_by_charge": {"+1": "It found no state more than 0.05 eV lower."}}}, "HSE06": {"method": {"name": "HSE06 supercell at one k-point, with the atoms relaxed from where r²SCAN left them after a search in PBEsol, and corrected for its size, with r²SCAN's changes of energy in a larger supercell of 192 atoms at four k-points", "program": "Our DFT code, after the semilocal runs in VASP 6.6.1, with our own scripts for the search, the relaxations and the size correction", "known_error": "As it's run here, 19 levels of single donors were 0.10 eV from measured ones on average, or 32% of their mean depth. It gave no value for 1 more, which may be the harder ones. The tests of the method as it's run here weren't blind: the calculation, and our rules for which values count, were refined after results on those cases had been seen, though nothing was fitted to them. With an earlier build of VASP, no larger supercell and the atoms held, a blind test missed our pass mark on 20 donors, whose depths were 0.13 eV from measured ones on average (59% of the mean depth)."}, "values": {"host_band_gap_eV": 1.5, "stable_charges": [1, 0, -1], "further_charges_may_be_stable": true, "transition_levels": [{"charges": "+1/0", "above_valence_band_eV": 1.15, "below_conduction_band_eV": 0.35}, {"charges": "0/-1", "above_valence_band_eV": 1.35, "below_conduction_band_eV": 0.15}], "capture_of_a_carrier": {"charge_before": 0, "captures": "hole", "zero_phonon_line_eV": 1.15, "relaxation_energy_eV": 0.56, "mean_phonon_energy_meV": 69, "huang_rhys_factor": 8.1, "classical_barrier_to_nonradiative_capture_eV": 0.15, "emission_peak_if_radiative_eV": 0.59, "emission_width_at_300_K_eV": 0.5}}}, "DD-RSH-CAM": {"method": {"name": "DD-RSH-CAM supercell at one k-point, with the atoms relaxed from where r²SCAN left them after a search in PBEsol, and corrected for its size, with r²SCAN's changes of energy in a larger supercell of 192 atoms at four k-points", "program": "Our DFT code, after the semilocal runs in VASP 6.6.1, with our own scripts for the search, the relaxations and the size correction", "known_error": "As it's run here, 20 levels of single donors were 0.15 eV from measured ones on average, or 50% of their mean depth, and mostly too deep. The tests of the method as it's run here weren't blind: the calculation, and our rules for which values count, were refined after results on those cases had been seen, though nothing was fitted to them. With an earlier build of VASP, no larger supercell and the atoms held, a blind test missed our pass mark on 17 donors, whose depths were 0.19 eV from measured ones on average (79% of the mean depth)."}, "values": {"host_band_gap_eV": 1.53, "stable_charges": [1, 0, -1], "further_charges_may_be_stable": true, "transition_levels": [{"charges": "+1/0", "above_valence_band_eV": 1.14, "below_conduction_band_eV": 0.39}, {"charges": "0/-1", "above_valence_band_eV": 1.34, "below_conduction_band_eV": 0.19}], "capture_of_a_carrier": {"charge_before": 0, "captures": "hole", "zero_phonon_line_eV": 1.14, "relaxation_energy_eV": 0.54, "mean_phonon_energy_meV": 67, "huang_rhys_factor": 8.0, "classical_barrier_to_nonradiative_capture_eV": 0.17, "emission_peak_if_radiative_eV": 0.61, "emission_width_at_300_K_eV": 0.48}}}}, "agreement": "The functionals r²SCAN, HSE06 and DD-RSH-CAM agree that this defect can turn positive (a donor level), but not on whether it can also turn negative (an acceptor level): in r²SCAN it is stable at a charge of +1 and 0; in HSE06 and DD-RSH-CAM at +1, 0 and −1. A level counts here however deep it is, and needn't dope the crystal. In r²SCAN a state at a disputed charge isn't counted, so that difference may not be real. Further charges may be stable in each. Of the levels that can be compared, (+1/0) differs most: HSE06 and DD-RSH-CAM put it 77% and 75% of the way up their gaps, and differ by 2% of the gap. Levels that aren't settled in r²SCAN are left out of this comparison, and may differ more. These results aren't independent: the hybrids start from r²SCAN's structures and spins, or from each other's, and try no other charge, and r²SCAN takes HSE06's band edges.", "formation_energy_from_the_elements_in_mid_gap": {"about": "The guest comes from its element at 0 K, and any atom that it replaces returns to its own, so no compound limits their chemical potentials. The Fermi level is in the middle of HSE06's gap, and each method has its own lowest charge there. The elements have r²SCAN's structures and magnetic orders in each method, but for weak moments and moves worth under 0.05 eV, and any change that r²SCAN found in a larger supercell is added in each. Unless it's noted otherwise, the r²SCAN and rev-vdW-DF2 values are VASP's, shifted by our DFT code's difference from it on single points in r²SCAN. The HSE06 value comes from the same code and supercells as its levels, with no dispersion forces. The rev-vdW-DF2 value comes from single points in VASP on r²SCAN's structures and spins, at each charge within 0.5 eV of the lowest in r²SCAN. HSE06's and rev-vdW-DF2's formation energies haven't been checked against measurements. The shift of VASP's values is 0.23 eV upwards.", "r²SCAN": {"program": "VASP, shifted towards our DFT code", "charge": 1, "energy_eV": 4.42}, "HSE06": {"program": "our DFT code", "charge": 1, "energy_eV": 4.37, "by_charge_with_fermi_level_at_valence_band_top_eV": {"+1": 3.62, "0": 4.77, "−1": 6.12}}, "rev-vdW-DF2": {"program": "VASP, shifted towards our DFT code", "charge": 1, "energy_eV": 4.39}, "agreement": {"on_the_sign": "they agree", "spread_eV": 0.05, "spread_as_percent_of_the_mean_size": 1}}, "explaining_quantities": {"about": "These are for the first supercell, and the charges that came out stable, except those whose energy is only an estimate. Each functional relaxes from the last one's structure, and stops once it's predicted to gain under 8 meV more (16 in r²SCAN, after its first step), so distances may be a few hundredths of an Å off its own minimum, or still the last one's. One k-point can split bonds that should be equal, by as much as 6% for a soft centre in a narrow gap, and so a splitting of that size doesn't show a real distortion. A guest's move off its site may be false too. Orbitals are Kohn–Sham ones at the supercell's one k-point, which misses the band edges, and count from that functional's own valence-band top with no correction for the cell's charge, so they aren't transition levels. The nearest atoms needn't all be bonded.", "host_band_edges_on_r²SCAN's_structure_with_the_mean_potentials_aligned": {"r²SCAN": {"valence_band_top_eV": 0.0, "conduction_band_bottom_eV": 0.7}, "HSE06": {"valence_band_top_eV": -0.5, "conduction_band_bottom_eV": 1.0}}, "host_static_permittivity_in_r²SCAN_principal_values": [21.6, 35.6, 35.6], "r²SCAN": {"moments_and_shares": "within VASP's atomic spheres", "nearest_atoms_of_the_replaced_atom_Å": {"Nb": [2.02, 2.05, 2.06]}, "by_charge": {"+1": {"nearest_atoms_Å": {"Nb": [1.91, 1.98, 2.16]}, "guest_off_its_site_Å": 0.15, "largest_move_of_a_host_atom_Å": 0.36, "the_cell's_moment_μB": 0, "highest_filled_orbital": {"eV": -0.02, "percent_on_the_guest": 0}, "lowest_empty_orbital": {"eV": 0.73, "percent_on_the_guest": 0}}}}, "HSE06": {"moments_and_shares": "Hirshfeld's and Voronoi's, in our DFT code", "nearest_atoms_of_the_replaced_atom_Å": {"Nb": [2.01, 2.04, 2.06]}, "by_charge": {"+1": {"nearest_atoms_Å": {"Nb": [1.93, 1.96, 2.23]}, "guest_off_its_site_Å": 0.14, "largest_move_of_a_host_atom_Å": 0.42, "the_cell's_moment_μB": 0, "highest_filled_orbital": {"eV": 0.04, "percent_on_the_guest": 3}, "lowest_empty_orbital": {"eV": 1.59, "percent_on_the_guest": 1}}, "0": {"nearest_atoms_Å": {"Nb": [1.93, 1.94, 2.11]}, "guest_off_its_site_Å": 0.16, "largest_move_of_a_host_atom_Å": 0.42, "the_cell's_moment_μB": 1, "moment_on_the_guest_μB": 0.01, "highest_filled_orbital": {"eV": 0.56, "percent_on_the_guest": 5}, "lowest_empty_orbital": {"eV": 1.6, "percent_on_the_guest": 1}}, "-1": {"nearest_atoms_Å": {"Nb": [1.9, 1.96, 2.02]}, "guest_off_its_site_Å": 0.18, "largest_move_of_a_host_atom_Å": 0.41, "the_cell's_moment_μB": 0, "highest_filled_orbital": {"eV": 0.79, "percent_on_the_guest": 7}, "lowest_empty_orbital": {"eV": 1.59, "percent_on_the_guest": 0}}}}, "DD-RSH-CAM": {"moments_and_shares": "Hirshfeld's and Voronoi's, in our DFT code", "nearest_atoms_of_the_replaced_atom_Å": {"Nb": [2.01, 2.04, 2.06]}, "by_charge": {"+1": {"nearest_atoms_Å": {"Nb": [1.94, 1.96, 2.26]}, "guest_off_its_site_Å": 0.14, "largest_move_of_a_host_atom_Å": 0.41, "the_cell's_moment_μB": 0, "highest_filled_orbital": {"eV": 0.03, "percent_on_the_guest": 3}, "lowest_empty_orbital": {"eV": 1.62, "percent_on_the_guest": 1}}, "0": {"nearest_atoms_Å": {"Nb": [1.94, 1.95, 2.14]}, "guest_off_its_site_Å": 0.15, "largest_move_of_a_host_atom_Å": 0.41, "the_cell's_moment_μB": 1, "moment_on_the_guest_μB": 0.01, "highest_filled_orbital": {"eV": 0.54, "percent_on_the_guest": 5}, "lowest_empty_orbital": {"eV": 1.62, "percent_on_the_guest": 0}}, "-1": {"nearest_atoms_Å": {"Nb": [1.91, 1.96, 2.05]}, "guest_off_its_site_Å": 0.16, "largest_move_of_a_host_atom_Å": 0.41, "the_cell's_moment_μB": 0, "highest_filled_orbital": {"eV": 0.77, "percent_on_the_guest": 6}, "lowest_empty_orbital": {"eV": 1.61, "percent_on_the_guest": 0}}}}}, "structure": {"host": {"relaxed_in": "r²SCAN", "relaxed_by": "our DFT code", "origin_choice": 2, "cell": {"a": 13.726, "c": 5.99}, "sites": [["Nb", "16f", 0.114, 0.1244, 0.4736], ["Nb", "16f", 0.1251, 0.3845, 0.2206], ["O", "16f", 0.0127, 0.3742, 0.9898], ["O", "16f", 0.0259, 0.3757, 0.5032], ["O", "16f", 0.1251, 0.0129, 0.2573], ["O", "16f", 0.125, 0.0239, 0.7486]], "starting_structure": "a measured one from the Crystallography Open Database"}, "defect_in_r²SCAN": {"supercell_vectors_Å": [[-6.863, -6.863, -2.995], [-6.863, 6.863, -2.995], [0.0, 0.0, -11.981]], "the_16_nearest_atoms_from_the_guest_by_charge_Å": {"+1": [["Nb", -0.11, 1.43, -1.26], ["Nb", -0.25, 1.41, 1.36], ["Nb", -0.07, -2.16, -0.04], ["O", 1.25, -1.78, 1.53], ["O", -1.41, -1.77, 1.5], ["O", 1.45, -1.9, -1.33], ["O", 1.77, 1.46, 1.57], ["O", 1.88, 1.48, -1.41], ["O", -1.62, -2.01, -1.33], ["O", -0.14, 0.11, -2.97], ["O", -0.16, 3.0, 0.1], ["O", -0.13, 0.14, 3.06], ["O", -2.12, 1.58, -1.66], ["O", -2.2, 1.59, 1.73], ["Nb", -0.08, -1.8, -2.71], ["O", 3.36, -0.53, 0.03]]}}}, "notes": {"on all the methods": ["Charges from +1 to −1 were calculated, in a supercell of 96 atoms whose images lie 10.2 Å apart. There, at one mean-value k-point, away from Γ, VASP relaxed 128 defect structures with PBEsol, and then, with r²SCAN, the best at each charge that the defect held. A relaxation stops, often at its first step in the second functional, once it is predicted to gain under 4 meV more in the first or 8 meV in the second (16 after its first step), and that gain is counted. One that runs out of steps may have up to 50 meV left. The size correction (after Kumagai and Oba) uses a static permittivity of 22 to 36 by axis. Of the structures in PBEsol, 24 began from random distortions on the reported site, at charges of +1 and −1, and five of these came to no usable end. Where PBEsol left other forms near the best there, the lowest few were relaxed in r²SCAN too. That stage, with its finds carried to nearby charges, lowered the first supercell's own state by 0.06 eV at −1. Each of three sites of O had its own search through the charges. The numbers here are for the site O3, on which the defect costs least in PBEsol at a charge of +1. Of the four sites that O has, only three were calculated.", "At a charge of −1 the extra electrons spread widely from each of the search's usual starting structures that settled in PBEsol, whose conduction band lies too low. So four distorted starting structures were relaxed again at a k-point where that band lies 0.09 eV higher. None gave a settled structure with those electrons localised in the gap. A DX centre isn't ruled out.", "The levels on the other sites are only for information, and are from r²SCAN's energies in the first supercell, counted from HSE06's valence-band top. On O4 it costs 0.23 eV more in mid-gap, and has (+1/0) not settled. On O1 it costs 0.35 eV less in mid-gap, and has (+7/+6) at 0.10 eV; (+6/+5) at 0.61 eV; (+5/+3) unsettled at 0.91 eV; (+3/+1) unsettled at 0.94 eV; (+1/−1) unsettled at 1.04 eV, though that isn't settled. On O1 the levels aren't settled, since the perfect crystal itself gains by the distortion that the defect sets off. So a lower state on another site may have been missed.", "Only the nearest neighbours are listed, so longer bonds may be left out.", "An element's sites are numbered in the order in which the structure lists them.", "Every value leaves out spin–orbit coupling, which in r²SCAN hardly changes the host's gap.", "The host was relaxed with its symmetry kept. On a coarser k-mesh that both codes took, VASP's gap with the supercell's PAW files differs from our DFT code's in HSE06 by −0.031 eV (−2.1%).", "DD-RSH-CAM's share of exact exchange comes from the electronic permittivity in r²SCAN, and wasn't made self-consistent. Fitted to the screening in the random-phase approximation on r²SCAN's bands, its inverse range is 1.37 Å⁻¹.", "The search can still miss a lower structure. In 91 settled defects of a random sample, twelve further random starting structures at each charge that they held lowered the least energy at some Fermi level by over 0.1 eV in 11, in r²SCAN's first supercell. The median of those falls was 0.4 eV (17% of the gap), and the largest 1.9 eV. Counting unstable charges too, 27 of 424 states fell by over 0.1 eV. This record's values include no such further random structures.", "At a charge of −1, the stage with random starts replaced the search's earlier state, for a gain of under 0.5 eV. That earlier state didn't go on to any larger supercell or hybrid, where it could be the lower. ", "To scale any error here, 0.1 eV is 6.7% of this crystal's gap in HSE06. The tests and other runs of ours that the methods' notes cite mostly used earlier builds of the programs."], "on r²SCAN": ["Aligned by the mean electrostatic potential, HSE06's valence-band top lies 0.50 eV below r²SCAN's, and its conduction-band bottom 0.31 eV above r²SCAN's, whose gap is 0.70 eV with the supercell's settings. Unless it is said below, a deep level stays put while those edges move, so its depth changes by that edge's shift.", "With r²SCAN, VASP also relaxed the states that are stable or nearly so in a larger supercell, of 192 atoms whose images lie 13.2 Å apart, and corrected them likewise. That changed their energies by −0.03 eV at +1. In that cell they and the perfect crystal were last relaxed with four k-points in place of one, which by itself changed their energies by up to 0.04 eV. The results include those changes, while the structures are the first cell's. Any other charge takes the change of the nearest one that was repeated. Counting from the valence-band top, the first cell alone gave (+1/0) not settled.", "The level (+1/0) isn't settled: at a charge of 0, the search for a trapped electron found, as its lowest, one that is spread over many atoms, whose depth this method can't give. It isn't known whether the defect can turn negative.", "At a charge of +1, it has 3 Nb at 1.91 to 2.16 Å, where O had 3 Nb at 2.01 to 2.06 Å.", "These further numbers aren't settled. A state at a charge of −1 isn't counted, since a carrier is too loosely held for this method to be trusted on its energy. If it is counted, then by r²SCAN's own states, at +1 and −1, (+1/−1) lies 0.05 eV below the conduction-band bottom. A carrier in a wide orbital is counted from its band edge there, and moves with it from r²SCAN to HSE06. The energy of so spread an electron depends on the cell. At its one k-point, the perfect crystal's lowest empty level lies 0.05 eV above the conduction-band bottom.", "These numbers aren't settled, and are only for information. With the Fermi level at the valence-band top, the formation energy came out at 1.98 eV or less at a charge of 0. A bound isn't a run's energy, but that of the next charge with a weakly bound carrier added.", "H₂ and O₂ are taken as no richer than at 1000 K and 1 bar, and all else is at 0 K. ", "The chemical potentials rest on energies at 0 K in r²SCAN, by our DFT code, of the elements, the host and any competing phases, each relaxed within its symmetry and searched for lower magnetic states in small cells. Those phases were picked from lists of known and predicted crystals by earlier calculations and learned potentials' estimates, so one may have been missed. Unmeasured cells that seem to be only the host with a little of the guest weren't counted.", "The potentials depend on a compound of which our lists have no measured structure. If it isn't really so stable, the defect would usually cost less.", "By these energies, which may misrank them, this crystal lies at least 3 meV per atom above another form of its formula. Competing phases that are at least four fifths that formula were raised by as much for that part of their atoms, or that difference would count many times over."], "on HSE06": ["Our DFT code then relaxed the perfect cell and three of the defect's structures in HSE06, on the same lattice. The perfect cell's atoms moved by up to 0.03 Å, which gained 0.30 eV, and the defect's structures were given the same moves beforehand. The valence-band top and the gap of 1.50 eV are HSE06's by our DFT code for the crystal's own cell, whose atoms were relaxed likewise, but on a k-mesh and with its symmetry kept. That hardly changed the gap.", "At each structure's end our DFT code searched for a lower electronic state, with the net spin free. The atoms were held in that search, so it can miss a state that is lower only once they have moved. For the states that count it found none more than 0.03 eV lower.", "With r²SCAN, VASP also relaxed the states that are stable or nearly so in a larger supercell, of 192 atoms whose images lie 13.2 Å apart, and corrected them likewise. That changed their energies by −0.03 eV at +1. In that cell they and the perfect crystal were last relaxed with four k-points in place of one, which by itself changed their energies by up to 0.04 eV. HSE06 wasn't run in that cell, and its energies at those charges are given the same changes. Any other charge takes the change of the nearest one that was repeated.", "As the Fermi level rises through the gap, the defect's charge goes from +1 to 0, then −1. (+1/0) lies 1.15 eV above the valence-band top and 0.35 eV below the conduction-band bottom. (0/−1) lies 1.35 eV above the valence-band top and 0.15 eV below the conduction-band bottom.", "Counting from the valence-band top, the study from r²SCAN's energies, in the same gap, has (+1/0) not settled.", "At a charge of +1, it has 3 Nb at 1.93 to 2.23 Å, where O had 3 Nb at 2.00 to 2.06 Å. At a charge of 0, with one unpaired electron and 41% of the atoms' spin on one Nb, it has 3 Nb at 1.93 to 2.11 Å, where O had 3 Nb at 2.00 to 2.06 Å. At a charge of −1, it has 3 Nb at 1.90 to 2.02 Å, where O had 3 Nb at 2.00 to 2.06 Å.", "The defect's own relaxation in HSE06 gained 0.28 eV at +1, 0.60 eV at 0 and 0.34 eV at −1. At a charge of 0 the hybrid started from a structure that may spread the electron too far in so polar a crystal, so its level may be deeper.", "At a charge of 0 the defect can capture a hole from the valence-band top, which frees 1.15 eV. The atoms then move, by 1.7 amu^½ Å in mass-weighted distance, and give 0.56 eV to phonons, so the emission peaks at 0.59 eV. Of that relaxation, 0.14 eV is the correction for the cell's size, mostly for the ions' polarisation beyond it. The motion and its forces are only those within the cell. By the forces that set off that motion, the phonons' mean energy is 69 meV, and so the Huang–Rhys factor is 8.1. That makes the band 0.46 eV wide at half its height in the cold, and 0.50 eV at 300 K. The two states' parabolas cross 0.15 eV up, which is the classical barrier to capture without light. Any error in HSE06's gap passes into these energies. Stiff modes rule the phonons' mean energy, so the Huang–Rhys factor is a lower bound. This hybrid's light, as it's calculated here, wasn't checked against measurement. This capture's relaxation rests on one k-point in the first supercell, and has no usable check on more. ", "The charge 0 is stable by only 0.10 eV, which is within this method's error, so it may not be stable at all."], "on DD-RSH-CAM": ["Our DFT code then relaxed the perfect cell and three of the defect's structures in DD-RSH-CAM, on the same lattice. The perfect cell's atoms moved by up to 0.04 Å, which gained 0.40 eV, and the defect's structures were given the same moves beforehand. The valence-band top and the gap of 1.53 eV are DD-RSH-CAM's by our DFT code for the crystal's own cell, whose atoms were relaxed likewise, but on a k-mesh and with its symmetry kept. That narrowed the gap by 0.02 eV. DD-RSH-CAM's share of exact exchange falls from 100% at short range to 10% at long range, which is the inverse of the crystal's electronic permittivity, and is half way between at 0.3 Å. Where a band edge is made of d levels whose shell isn't full, DD-RSH-CAM's gap can be far too wide: by 1 to 3 eV in the monoxides from MnO to NiO (Liu et al., 2020, J. Phys.: Condens. Matter 32, 015502). In our tests it is 0.7 eV too wide in TiO₂, whose shell is empty, and in LiCoO₂, whose cobalt has no moment, it is 6.5 eV where HSE06 gives 4.2.", "At each structure's end our DFT code searched for a lower electronic state, with the net spin free. The atoms were held in that search, so it can miss a state that is lower only once they have moved. For the states that count it found none more than 0.03 eV lower.", "With r²SCAN, VASP also relaxed the states that are stable or nearly so in a larger supercell, of 192 atoms whose images lie 13.2 Å apart, and corrected them likewise. That changed their energies by −0.03 eV at +1. In that cell they and the perfect crystal were last relaxed with four k-points in place of one, which by itself changed their energies by up to 0.04 eV. DD-RSH-CAM wasn't run in that cell, and its energies at those charges are given the same changes. Any other charge takes the change of the nearest one that was repeated.", "As the Fermi level rises through the gap, the defect's charge goes from +1 to 0, then −1. (+1/0) lies 1.14 eV above the valence-band top and 0.39 eV below the conduction-band bottom. (0/−1) lies 1.34 eV above the valence-band top and 0.19 eV below the conduction-band bottom.", "Counting from the valence-band top, the study from r²SCAN's energies, in HSE06's gap of 1.5 eV, has (+1/0) not settled.", "At a charge of +1, it has 3 Nb at 1.94 to 2.26 Å, where O had 3 Nb at 2.00 to 2.07 Å. At a charge of 0, with one unpaired electron and 41% of the atoms' spin on one Nb, it has 3 Nb at 1.94 to 2.14 Å, where O had 3 Nb at 2.00 to 2.07 Å. At a charge of −1, it has 3 Nb at 1.91 to 2.05 Å, where O had 3 Nb at 2.00 to 2.07 Å.", "The defect's own relaxation in DD-RSH-CAM gained 0.34 eV at +1, 0.62 eV at 0 and 0.36 eV at −1. At a charge of 0 the hybrid started from a structure that may spread the electron too far in so polar a crystal, so its level may be deeper.", "At a charge of 0 the defect can capture a hole from the valence-band top, which frees 1.14 eV. The atoms then move, by 1.7 amu^½ Å in mass-weighted distance, and give 0.54 eV to phonons, so the emission peaks at 0.61 eV. Of that relaxation, 0.14 eV is the correction for the cell's size, mostly for the ions' polarisation beyond it. The motion and its forces are only those within the cell. By the forces that set off that motion, the phonons' mean energy is 67 meV, and so the Huang–Rhys factor is 8.0. That makes the band 0.45 eV wide at half its height in the cold, and 0.48 eV at 300 K. The two states' parabolas cross 0.17 eV up, which is the classical barrier to capture without light. Any error in DD-RSH-CAM's gap passes into these energies. Stiff modes rule the phonons' mean energy, so the Huang–Rhys factor is a lower bound. This hybrid's light, as it's calculated here, wasn't checked against measurement. This capture's relaxation rests on one k-point in the first supercell, and has no usable check on more. ", "The charge 0 is stable by only 0.10 eV, which is within this method's error, so it may not be stable at all."]}, "run_times": ["HSE06 single point, with a search for lower states, in our DFT code, 2 runs (96 atoms): 419 to 1,229 s each on 8 vCPUs (AMD EPYC).", "HSE06 relaxation, with a search for lower states, in our DFT code, 4 runs (96 atoms): 731 to 3,530 s each on 8 vCPUs (AMD EPYC).", "HSE06 band edges of the host in our DFT code (48 atoms): 78 s on 16 vCPUs (AMD EPYC).", "HSE06 relaxation of the host's own cell in our DFT code (48 atoms): 531 s on 8 vCPUs (AMD EPYC).", "HSE06 band edges of the host in our DFT code (48 atoms): 174 s on 8 vCPUs (AMD EPYC).", "DD-RSH-CAM single point, with a search for lower states, in our DFT code, 2 runs (96 atoms): 483 to 3,382 s each on 8 vCPUs (AMD EPYC, Intel Xeon).", "DD-RSH-CAM relaxation, with a search for lower states, in our DFT code, 4 runs (96 atoms): 2,856 to 7,912 s each on 8 vCPUs (AMD EPYC, Intel Xeon).", "DD-RSH-CAM band edges of the host in our DFT code (48 atoms): 197 s on 16 vCPUs (AMD EPYC).", "DD-RSH-CAM relaxation of the host's own cell in our DFT code (48 atoms): 778 s on 8 vCPUs (AMD EPYC).", "DD-RSH-CAM band edges of the host in our DFT code (48 atoms): 281 s on 8 vCPUs (AMD EPYC).", "HSE06 single point of a reference in our DFT code, 2 runs (2 atoms): 5 to 10 s each on 8 vCPUs (AMD EPYC).", "r²SCAN single point, with a search for lower states, in our DFT code, 2 runs (96 atoms): 291 to 504 s each on 8 vCPUs (Intel Xeon).", "r²SCAN single point of a reference in our DFT code, 2 runs (2 atoms): 4 to 9 s each on 8 vCPUs (AMD EPYC)."]}